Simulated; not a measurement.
{"formula": "Nb2O5", "space_group": "C2/c", "property": "point defect", "of": {"defect": "Cr on Nb's site"}, "method": {"name": "HSE06 supercell at one k-point, with the atoms relaxed from where r²SCAN left them after a search in PBEsol, and corrected for its size, with r²SCAN's changes of energy in a larger supercell of 168 atoms", "program": "VASP 6.6.1, with our DFT code for the band gap and the permittivities, and pydefect 0.10.1 for the correction", "known_error": "Twelve levels of V to Ni in five semiconductors, none an oxide or halide, lay 0.2 eV too near the valence band on average and up to 0.75; those tests had no larger supercell and no relaxation in the hybrid."}, "notes": ["Charges from +1 to −3 were calculated, in a supercell of 70 atoms whose images lie 9.7 Å apart. There, at one mean-value k-point, away from Γ, VASP relaxed 46 defect structures with PBEsol, and then, with r²SCAN, the best at each charge that the defect held. A relaxation stops, often at its first step in the second functional, once it is predicted to gain under 4 meV more in the first or 8 meV in the second, and that gain is counted. One that runs out of steps may have up to 50 meV left. The size correction (after Kumagai and Oba) uses a static permittivity of 17 to 58 by axis.", "Only the nearest neighbours are listed, so longer bonds may be left out.", "The remaining notes are on the crystal's structure and ground state.", "In a wide-gap oxide of Ti, V, Nb, Ta, Mo or W, the gap in r²SCAN is typically 0 to 15% below the measured edge of absorption, by our tests."], "caution": "Some of these results are doubtful; see the notes after them.", "structure": {"cell": {"a": 12.795, "b": 4.893, "c": 5.579, "beta": 104.56}, "sites": [["Nb", "8f", 0.1403, 0.2423, 0.251], ["O", "4e", 0, 0.1058, 0.25], ["O", "8f", 0.1099, 0.4453, 0.9733], ["O", "8f", 0.2055, 0.07, 0.6281]], "relaxed_in": "r²SCAN", "starting_structure": "a measured one from the Crystallography Open Database"}, "values": {"host_band_gap_eV": 4.1, "stable_charges": [1, 0, -1, -2], "further_charges_may_be_stable": true, "transition_levels": [{"charges": "+1/0", "above_valence_band_eV": 1.29, "below_conduction_band_eV": 2.81}, {"charges": "0/-1", "above_valence_band_eV": 1.81, "below_conduction_band_eV": 2.29}, {"charges": "-1/-2", "above_valence_band_eV": 1.98, "below_conduction_band_eV": 2.12}]}, "ground_state": {"method": "r²SCAN", "program": "our DFT code", "energy_above_hull_meV_per_atom": 0, "magnetic_order": "none"}, "notes_on_the_results": {"notes": ["VASP then relaxed the perfect cell and five of the defect's structures in HSE06, on the same lattice. The perfect cell's atoms moved by up to 0.05 Å, which gained 0.19 eV, and the defect's structures were given the same moves beforehand. The valence-band top is the perfect cell's highest level, moved by r²SCAN's step from its k-point to the true top. The gap of 4.10 eV is HSE06's by our DFT code on r²SCAN's structure, plus the 0.03 eV by which relaxing widened it at the cell's k-point.", "With r²SCAN, VASP also relaxed the states that are stable or nearly so in a larger supercell, of 168 atoms whose images lie 12.8 Å apart, and corrected them likewise. That changed their energies by +0.01 eV at +1, +0.01 eV at 0, +0.04 eV at −1 and +0.12 eV at −2. HSE06 wasn't run in that cell, and its energies at those charges are given the same changes.", "As the Fermi level rises through the gap, the defect's charge goes from +1 to 0, then −1, then −2. (+1/0) lies 1.29 eV above the valence-band top and 2.81 eV below the conduction-band bottom. (0/−1) lies 1.81 eV above the valence-band top and 2.29 eV below the conduction-band bottom. (−1/−2) lies 1.98 eV above the valence-band top and 2.12 eV below the conduction-band bottom.", "Counting from the valence-band top, the study from r²SCAN's energies, in HSE06's gap of 4.07 eV on r²SCAN's structure, has (+1/0) at 1.81 eV; (0/−1) at 2.24 eV; (−1/−2) at 2.28 eV. That study's figures are by VASP.", "At a charge of +1, it has 5 O at 1.56 to 2.04 Å, where Nb had 5 O at 1.78 to 2.12 Å. At a charge of 0, with one unpaired electron and 76% of the atoms' spin on one Cr, it has 5 O at 1.57 to 1.99 Å, where Nb had 5 O at 1.78 to 2.12 Å. At a charge of −1, with two unpaired electrons and 86% of the atoms' spin on one Cr, it has 5 O at 1.70 to 2.01 Å, where Nb had 5 O at 1.78 to 2.12 Å. At a charge of −2, with three unpaired electrons and 92% of the atoms' spin on one Cr, it has 6 O at 1.89 to 2.06 Å, where Nb had 6 O at 1.78 to 2.22 Å.", "At a charge of −3 the run of a structure that isn't among the stable ones in r²SCAN didn't finish soundly, and is left out.", "The defect's own relaxation in HSE06 gained 0.06 eV at +1, 0.03 eV at 0, 0.03 eV at −1 and 0.05 eV at −2.", "No figures are given for its capture of an electron at a charge of −1, since the runs don't settle how much energy the atoms then give to phonons.", "At a charge of −1 at least one starting structure didn't settle, or rearranged the whole cell, and is left out. Where Cr has a partly filled d or f shell, its levels are less sure, since its starting structures and spins are r²SCAN's, and a hybrid too can misplace such a shell.", "The charge −1 is stable by only 0.08 eV, which is within this method's error, so it may not be stable at all. In such a compound of Nb, HSE06's gap may be too wide as well as too narrow, and the levels' depths err with it.", "At least one of VASP's SCFs in the hybrid diverged. Our script discards such an SCF and tries again, with gentler mixing or else by direct minimisation (ALGO = All), which the inputs here may not show. A retry can fail too, or end in an electronic state that isn't the lowest."]}, "run_times": {"this_property": ["Our DFT code, r²SCAN single point (14 atoms, 60 k-points): 4 s on 4 vCPUs (AMD EPYC).", "Our DFT code, HSE06 single point with band energies (14 atoms, 36 k-points, bands at 7 k-points): 54 s on 16 vCPUs (AMD EPYC).", "Our DFT code, r²SCAN single point with band energies (14 atoms, 120 k-points, bands at 4 k-points): 5 s on 4 vCPUs (AMD EPYC).", "Our DFT code, r²SCAN DFPT Γ-point phonons, permittivity and Born charges with their ground state (14 atoms, 60 k-points, 60-point k-mesh for the density and further k-points of its own for the field's response): 16 s on 16 vCPUs (AMD EPYC).", "pydefect, finite-size charge corrections, 52 runs: 2 to 4 s each on 4 vCPUs, summing to 2.0 min.", "Its runs, timed or not, include those on the perfect crystal, and the semilocal search for the defect's structures."]}}